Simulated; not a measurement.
{"formula": "NiOF3", "space_group": "P-1", "property": "effective masses", "method": {"name": "r²SCAN+U+rVV10 without spin–orbit coupling or phonons, as the bare bands' conductivity masses, averaged over each edge's carriers at 300 K", "program": "The DFT code and BoltzTraP2 26.3.1"}, "notes": ["A carrier's mass is the harmonic mean over directions.", "The distance to the next band is the least at one k-point, among the states within 0.1 eV of the edge.", "The moments are held in their order, which a real crystal may have lost at 300 K. Another order, even of nearly the same energy, can halve or double a heavy mass.", "Values are capped at 50 mₑ. A heavier mass is only rough, and the interpolation's noise can make it far too light.", "These masses can depend strongly on the U, and with the same U two codes differed by a quarter in one of our tests. Real carriers in such a crystal may hop as small polarons, which are left out.", "The remaining notes are on the crystal's structure and ground state.", "In our tests on five chlorides and bromides, the gap in r²SCAN with a U was up to 1.5 eV too narrow. We have tested no fluoride, whose gap may be several eV too narrow.", "r²SCAN+U+rVV10 can choose the wrong magnetic order, or give one to a crystal that really has none.", "With a U, an order of the d orbitals can distort a crystal far more than it really does."], "caution": "Some of these results are doubtful; see the notes after them.", "values": {"electron_mass_mₑ": 9.3, "electron_masses_by_direction_mₑ": {"along [101]": 3.3, "at 10° from [10−1]": "over 50", "normal to the ac plane": "over 50"}, "electron_density_of_states_mass_mₑ": 11, "effective_density_of_conduction_states_at_300_K_per_cm3": 9.6e+20, "distance_to_the_next_conduction_band_of_its_spin_eV": 0.06, "hole_mass_mₑ": 39, "hole_masses_by_direction_mₑ": {"at 18° from [101]": 20, "at 11° from [10−1]": "over 50", "at 6° from the normal to the ac plane": "over 50"}, "hole_density_of_states_mass_mₑ": 21, "effective_density_of_valence_states_at_300_K_per_cm3": 2.4e+21, "distance_to_the_next_valence_band_of_its_spin_eV": 0.01}, "structure": {"cell": {"a": 5.865, "b": 6.042, "c": 6.874, "alpha": 89.02, "beta": 78.12, "gamma": 80.23}, "sites": [["Ni", "2i", 0.0829, 0.1134, 0.1602], ["Ni", "2i", 0.0983, 0.606, 0.1662], ["O", "2i", 0.4292, 0.7828, 0.5442], ["O", "2i", 0.4506, 0.2914, 0.6023], ["F", "2i", 0.0256, 0.1111, 0.6799], ["F", "2i", 0.0377, 0.6232, 0.669], ["F", "2i", 0.183, 0.3333, 0.9746], ["F", "2i", 0.1836, 0.8456, 0.9508], ["F", "2i", 0.3503, 0.0627, 0.2356], ["F", "2i", 0.3924, 0.5459, 0.2442]], "relaxed_in": "r²SCAN+U+rVV10 (U = 2.4 eV on Ni)", "starting_structure": "a calculated one from the Alexandria database"}, "ground_state": {"method": "r²SCAN+U+rVV10", "program": "dft", "energy_above_hull_meV_per_atom": 76, "magnetic_order": "antiferromagnetic"}, "notes_on_the_results": {"notes": ["Electrons: 3.29 mₑ along [101], 57 at 10° from [10−1] and 8500 normal to the ac plane, with a harmonic mean of 9.32. Their density-of-states mass, with all bands and valleys, is 11.3 mₑ. At the edge's own wavevector, the next band of its spin lies 0.06 eV higher. Among the states within 0.1 eV of the edge, that vertical distance is no smaller.", "Holes: 19.7 mₑ at 18° from [101], 53 at 11° from [10−1] and 120 at 6° from the normal to the ac plane, with a harmonic mean of 38.6. Their density-of-states mass, with all bands and valleys, is 20.8 mₑ. At the edge's own wavevector, the next band of its spin lies 0.06 eV lower. Among the states within 0.1 eV of the edge, that vertical distance falls to about 0.01 eV.", "The gap of these bands, 1.13 eV, is well under HSE06's, 2.30, but HSE06 can overstate the gaps of such compounds, so either may be the nearer.", "The magnetic cell is twice as large as the crystal's primitive cell. That folds the bands, so the next band can be the same one, brought from another wavevector.", "The remaining notes are on the crystal's structure and ground state.", "The crystal's relaxation began in space group C2/m with 10 atoms in the primitive cell, and didn't keep that symmetry.", "Against the structure on which the magnetic orders were first compared, the lowest one's relaxation strains the crystal by up to 5.0% and shifts atoms by up to 0.28 Å."], "on_the_method": {"known_error": "We have no test on magnets or on bands as narrow as its electrons' and holes', whose masses depend strongly on the functional and the U, and whose real carriers often hop as small polarons."}}, "run_times": {"this_property": ["r²SCAN+U+rVV10 single point with band energies, 8 runs (40 atoms, 240 k-points, spin-polarised): from 97 s (bands at 153 k-points) to 5.3 min (bands at 160 k-points) on 16 vCPUs, summing to 25 min.", "BoltzTraP2, band interpolation and Boltzmann transport (40 atoms, 34 bands, 329 irreducible k-points): 7 s on 4 vCPUs (AMD EPYC).", "Together these used 6.8 vCPU-hours."]}}